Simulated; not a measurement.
{"formula": "Li3Pm2SmS6", "space_group": "C2/m", "property": "relaxed structure and formation energy", "method": {"name": "r²SCAN", "program": "our DFT code", "known_error": "On compounds of trivalent lanthanides with 4f in the core in our tests, it missed measured volumes by 1.5% and five formation enthalpies by 0.1 eV per atom on average. Its competing phases and elements may have used any of our builds. Put on one zero, their energies agreed within 0.13 meV per atom in nine of ten, but about one magnetic run in fifty ended in another state."}, "notes": ["A learned potential took the relaxation's first steps, and DFT finished it. No distortion of lower symmetry was looked for, except any that an order of spins or orbitals brings, so the crystal may be unstable against one.", "The hull is built from a list of measured and predicted phases of these elements, in the same method. Most of those were relaxed by a learned potential and then loosely by DFT, which in a few left the potential's cell as it was.", "The density takes Pm's mass number as 145.", "A label such as Li1 counts that element's sites, in the structure's order.", "The formation energy is relative to bcc Li, double hcp Pm, rhombohedral Sm and orthorhombic S₈.", "Our list of phases has no other structure of this formula, so none was compared.", "Pm and Sm are calculated as trivalent, with their 4f electrons held in the core, so those moments and levels are left out. Their PAW files are pslibrary's, regenerated with an added f projector that was set by agreement with VASP.", "Holding 4f in the core leaves false steps in formation energy from one lanthanide to the next. The energy above the hull mostly cancels these steps. A frozen 4f shell overstates the lanthanides' contraction. In our r²SCAN tests against measured cells, insulators' volumes were typically 2% too large with Pr or Nd and 1 to 2% too small with Dy to Tm, against 0.5% too large with Y, La or Lu. Sm's empty 4f level may really lie below the conduction band, and narrow the gap.", "Promethium has no stable isotope, so this crystal is radioactive.", "The gap in r²SCAN is usually too narrow, unless a real 4f level lies inside it."], "values": {"formation_energy_eV_per_atom": -2.066, "energy_above_hull_meV_per_atom": 3, "band_gap_eV": 2.15, "gap_is_direct": false, "least_direct_gap_eV": 2.59, "density_g_per_cm3": 4.17, "volume_Å3_per_atom": 21.7, "magnetic_order_without_4f_moments": "none", "dimensions_of_bonding": 3, "is_polar": false, "nearest_neighbours_Å": {"Li–S": 2.76, "Sm–S": 2.8, "Pm–S": 2.81}, "neighbours": {"Li1": "6 S (4 at 2.77 and 2 at 2.79 Å) [LiS₆ octahedron]", "Li2": "6 S (2 at 2.76, 2 at 2.77 and 2 at 2.80 Å) [LiS₆ octahedron, angles 87 to 93°]", "Pm": "6 S at 2.81 Å [PmS₆ octahedron]", "Sm": "6 S at 2.80 Å [SmS₆ octahedron]", "S1": "3 Li (2 at 2.76 and 1 at 2.79 Å), 1 Sm at 2.80 Å and 2 Pm at 2.81 Å", "S2": "3 Li (2 at 2.77 and 1 at 2.80 Å), 1 Sm at 2.80 Å and 2 Pm at 2.81 Å"}, "shortest_distances_of_other_pairs_Å": {"Li–Sm": 3.87, "Li–Pm": 3.88, "Li–Li": 3.99}, "lowest_mixture_of_other_formulas": [{"formula": "Pm2S3", "space_group": "Pnma", "share_of_atoms": 0.417, "formation_energy_eV_per_atom": -2.397, "structure_is_by_analogy": true}, {"formula": "LiSmS2", "space_group": "R-3m", "share_of_atoms": 0.333, "formation_energy_eV_per_atom": -2.078, "structure_is_from": "the Materials Project"}, {"formula": "Li2S", "space_group": "Fm-3m", "share_of_atoms": 0.25, "formation_energy_eV_per_atom": -1.511, "structure_is_from": "the Materials Project"}], "energy_above_that_mixture_meV_per_atom": 3}, "structure": {"cell": {"a": 6.958, "b": 12.053, "c": 6.629, "beta": 110.47}, "sites": [["Li", "2a", 0, 0, 0], ["Li", "4g", 0, 0.3347, 0], ["Pm", "4h", 0, 0.1667, 0.5], ["Sm", "2d", 0, 0.5, 0.5], ["S", "4i", 0.2531, 0, 0.7542], ["S", "8j", 0.2494, 0.1658, 0.2455]], "relaxed_in": "r²SCAN", "before_relaxation": {"source": "a calculated one from the Alexandria database", "space_group": "C2/m", "cell": {"a": 6.965, "b": 12.067, "c": 6.622, "beta": 110.5}, "sites": [["Li", "2a", 0, 0, 0], ["Li", "4g", 0, 0.3338, 0], ["Pm", "4h", 0, 0.1667, 0.5], ["Sm", "2d", 0, 0.5, 0.5], ["S", "4i", 0.2528, 0, 0.7549], ["S", "8j", 0.249, 0.166, 0.2447]]}}, "notes_on_the_results": {"notes": ["Through its 6 S, each Li shares edges with 6 Li, 4 Pm and 2 Sm, and corners with 4 Pm and 2 Sm. Through its 6 S, Pm shares edges with 6 Li, 3 Pm and 3 Sm, and corners with 6 Li. Through its 6 S, Sm shares edges with 6 Li and 6 Pm, and corners with 6 Li.", "No moments survive from a start with parallel spins.", "The band gap is indirect, from Γ to the zone-boundary point k = (0.5, 0.5, −0.5). The least direct gap lies at the zone-boundary point k = (0.5, 0.5, −0.5). Here k is in the reciprocal axes of the conventional cell."]}, "run_times": {"relaxation_and_ground_state": ["The learned potential PET-OMat, first guess at the structure, which DFT may not use (12 atoms): 8 s on 4 vCPUs (Intel Xeon).", "Our DFT code, r²SCAN single point, 2 runs (12 atoms): 19 s (36 k-points, spin-polarised) and 21 s (135 k-points) on 4 vCPUs (Intel Xeon).", "Our DFT code, r²SCAN relaxation (12 atoms, 36 k-points, 6 steps): 23 s on 4 vCPUs (Intel Xeon).", "Our DFT code, r²SCAN single point with band energies (12 atoms, 36 k-points, bands at 98 k-points): 4 s on 16 vCPUs (AMD EPYC).", "Our DFT code, r²SCAN single point with band energies, 2 runs (12 atoms, 36 k-points): 12 s (bands at 17 k-points) and 18 s (bands at 47 k-points) on 4 vCPUs (Intel Xeon).", "Together these used 7.8 vCPU-minutes."]}}